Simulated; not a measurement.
{"formula": "VRh4Zn2Sn", "space_group": "P4/mmm", "property": "magnetic ground state among collinear orders", "method": {"name": "r²SCAN", "program": "dft", "known_error": "On metals of V to Ni other than oxides and halides in our tests, it told rightly whether a magnet has a net moment or is an antiferromagnet in 82 of 96, made strong magnets' net moments 14% too large on average, and gave moments to 13 of 22 that have no magnetic order. Its competing phases and elements may have used any of our builds. Put on one zero, their energies agreed within 0.13 meV per atom in nine of ten, but about one magnetic run in fifty ended in another state."}, "notes": ["The moments are spins alone, and a site's is that within a sphere whose radius is about 0.4 of its atom's shortest bond.", "The values with spin–orbit coupling rest on a further run, with no atom moved and the spins started along c. All the others leave it out.", "Plain r²SCAN's moments in the antiferromagnetic metals that we tested were about right where the measured ones are large, but 1 to 2 μB too high where those are about 2 μB or less. Plain r²SCAN also gives moments, small or large, to many metals that have no magnetic order."], "caution": "Some of these results are doubtful; see the notes after them.", "structure": {"cell": {"a": 4.312, "c": 6.12}, "sites": [["V", "1a", 0, 0, 0], ["Rh", "4i", 0, 0.5, 0.2431], ["Zn", "1b", 0, 0, 0.5], ["Zn", "1c", 0.5, 0.5, 0], ["Sn", "1d", 0.5, 0.5, 0.5]], "relaxed_in": "r²SCAN", "starting_structure": "a calculated one from the Open Quantum Materials Database"}, "values": {"magnetic_order": "antiferromagnetic", "kind_of_order_is_decided_in_this_method": true, "net_moment_μB_per_formula_unit": 0.0, "site_moments_μB": {"V": [1.3, -1.3]}, "with_spin_orbit": {"sizes_of_spin_moments_μB": {"V": 1.31}}, "without_it_on_the_same_k_points": {"sizes_of_spin_moments_μB": {"V": 1.31}}, "list_of_orders": [{"order": "the ground state's order (spins opposed in all of the V–V pairs at 4.31 Å, none at 6.09 Å and all at 6.14 Å)", "energy_meV_per_magnetic_atom": -15.7}, {"order": "spins opposed in none of the V–V pairs at 4.31 Å, none at 6.09 Å and all at 6.14 Å", "energy_meV_per_magnetic_atom": -4.7}, {"order": "parallel spins", "energy_meV_per_magnetic_atom": 0}, {"order": "spins opposed in half of the V–V pairs at 4.31 Å, all at 6.09 Å and none at 6.14 Å", "energy_meV_per_magnetic_atom": 2.8}]}, "ground_state": {"method": "r²SCAN", "program": "dft", "energy_above_hull_meV_per_atom": 28}, "notes_on_the_results": {"notes": ["By their coarse meshes of k-points, the list's energies can be several meV off.", "Spins are opposed in all of the V–V pairs at 4.31 Å and in none at 6.10 Å. The spins form alternating (111) layers, 2.7 Å apart.", "This is the lowest state found from seven collinear starts. The list's distances and energies, per V, are from rougher runs with fewer k-points, on the structure relaxed from parallel spins. With the two compared states relaxed and with the full k-points, this state lies 18.3 meV per V below parallel spins. The list leaves out further states, from +7.5 up."]}}